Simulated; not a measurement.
{"formula": "BaAgScTe2Se", "space_group": "Cmcm", "property": "barrier to an ion's migration", "of": {"ion": "Ag", "charge": 1, "mechanism": "interstitial", "path": "the easiest that leads in all three directions"}, "method": {"name": "r²SCAN+rVV10 in a supercell, on paths from nudged elastic bands in the learned potential PET-MAD", "program": "The DFT code, with UPET 0.3.1 and ASE 3.30 for the paths", "known_error": "For insulators' own interstitials we have compared only four barriers with measurements, and plain r²SCAN was 0.2 to 0.4 eV too low for F in three fluorites, and 0.06 for Ag in AgBr."}, "notes": ["The barrier is the least energy, above the lowest form of one isolated interstitial, at which the hops that were found join into one network in three directions. The energy to make the interstitial, its binding to other defects, and zero-point motion are left out.", "The supercell has 72 atoms and repeats every 13.0 Å, with the crystal's lattice held. The interstitial is made by adding Ag⁺, against a uniform background charge, so no polaron goes with it.", "The potential's own figures, the hops' lengths and the size corrections come from structures that the learned potential PET-MAD relaxed and DFT didn't. The potential was trained on r²SCAN, and has no notion of charge.", "Each energy has its own size correction, for the strain between the defect and its periodic copies, which the potential finds in a cell of 288 atoms.", "The limiting hop is that of DFT's path, and needn't be the one that sets the potential's own barrier.", "The search follows a limited number of forms and hops, and can miss a lower path.", "Fixed settings of the search for hops, unless a run says otherwise: BFGS relaxes the defect's forms to 0.015 eV/Å or for 150 steps, whichever comes first. Each hop is first relaxed halfway along, in up to 5 of the roomiest ways past the atoms in between. Only hops that may bear on a barrier, and a few more, get a band, by one of those ways. Another way gets one only if its middle lies below that band's top, so a lower way can be missed. A band starts with 5 to 9 images between its ends, and has springs of 1 eV/Å² and the improved tangent. FIRE moves it to 0.3 eV/Å or for 25 steps, and then, with its top image climbing and looser limits for the others, to 0.04 eV/Å or for 80 steps. A band that passes a resting place is split there. A top image that hasn't settled is then moved on its own, by BFGS. A hop is given up if its ends relax to other places, if over 0.12 eV/Å is left on its top image, or if an atom jumps over 2.2 Å between images. In a larger cell BFGS relaxes each form and saddle to 0.01 eV/Å or for 110 steps, with a saddle kept from moving along its unstable mode, or along its band if none is found. It counts as lost there if its fastest atom's distance to one of its 4 nearest neighbours changes by over 0.3 Å. Any band still running 120 minutes into the search is stopped, and so is any relaxation at 180 minutes.", "Fixed settings of the denser bands in PET-MAD: up to 12 hops that still have no saddle, and may decide the easiest path or the barrier that was asked for, get such bands from two starts, and keep the lower. Those have 7 to 35 images between their ends, whatever number the run has set, and springs of 5 eV/Å². FIRE moves them whole for up to 250 steps, and only then do their top images climb, by BFGS. They are given up 220 minutes into the search, and in this potential the search's other two limits on time are 180 minutes longer than usual.", "Fixed settings of DFT's correction of a hop: it takes up to 10 quasi-Newton steps, which start from the potential's force constants and move no atom over 0.2 Å. They end once the next is predicted to change the energy by under 0.02 eV, or 0.06 after the last that is allowed, and that change is added. A saddle whose first forces reach 0.15 eV/Å (rms) is also tested by a step off it, if any step is left.", "The values leave out spin–orbit coupling.", "The remaining notes are on the crystal's structure and ground state.", "r²SCAN+rVV10 puts Cu's and Ag's filled d levels too high, so such a compound's gap is typically 0.6 to 1.1 eV too narrow, and can close.", "With spin–orbit coupling a gap in r²SCAN+rVV10 is usually too narrow, so it needn't be nearer the real one than the gap without."], "caution": "Some of these results are doubtful; see the notes after them.", "structure": {"cell": {"a": 4.347, "b": 14.564, "c": 10.768}, "sites": [["Ag", "4c", 0, 0.472, 0.25], ["Ba", "4c", 0, 0.7425, 0.25], ["Sc", "4a", 0, 0, 0], ["Te", "8f", 0, 0.3635, 0.0432], ["Se", "4c", 0, 0.0722, 0.25]], "relaxed_in": "r²SCAN+rVV10", "starting_structure": "a calculated one from the Open Quantum Materials Database"}, "values": {"barrier_in_all_three_directions_eV": 0.98, "hops_calculated_in_DFT": [{"between": "form A and form B", "atoms_move_in_step": false, "atoms_move_by_Å": [3.49, 1.55], "saddle_above_the_lowest_form_eV": 0.78}, {"between": "form A and form B", "atoms_move_by_Å": [3.48, 1.46], "saddle_above_the_lowest_form_eV": 0.92}, {"between": "form A and form A", "length_Å": 3.19, "saddle_above_the_lowest_form_eV": 0.98}], "neighbours_of_the_moving_ion": {"at_the_limiting_saddle": "2 Te at 2.52 Å and 2 Ba at 3.18 Å", "nearest_other_atom_there": "Te at 3.57 Å", "nearest_Te_there_had_they_not_moved": "2.03 Å"}, "size_correction_in_the_barrier_eV": -0.03, "by_the_learned_potential_alone": {"barrier_in_all_three_directions_eV": 1.01, "energies_along_the_limiting_hop_without_size_correction_eV": [0.0, 0.2, 0.68, 1.03, 0.69, 0.2, 0.01], "limiting_hop_bows_by_Å": 0.0}}, "ground_state": {"method": "r²SCAN+rVV10", "program": "dft", "energy_above_hull_meV_per_atom": 46, "magnetic_order": "none"}, "notes_on_the_results": {"notes": ["As the potential relaxes it, without DFT, the interstitial can rest in several forms. Form A is at (0.50, 0.68, 0.05), with 1 Se at 2.68 Å, 3 Te at 2.71 to 2.75 Å and 1 Sc at 2.96 Å. Form B, which is 0.50 eV higher, is a pair of Ag atoms 2.72 Å apart, in place of one on a site of Ag. Form C, which is 0.55 eV higher, is a pair of Ag atoms 2.64 Å apart, in place of one on a site of Ag. Form D, which is 0.59 eV higher, is a pair of Ag atoms 2.76 Å apart, in place of one on a site of Ag.", "For the interstitial, DFT's energy is that of a structure which the potential relaxed and DFT didn't, since DFT's forces on it were already small.", "On the potential's interstitial and saddle, r²SCAN+rVV10 found forces of 0.04 eV/Å (rms). Relaxing the saddle in r²SCAN+rVV10 moved atoms by up to 0.09 Å. That took 1 step for the saddle.", "Of 40 candidate hops, the potential has a finished band for 25. The search dropped 8 of the 40 beforehand, for lying over about 5 eV halfway or for sliding to another resting place. With no correction for the cell's size, it has the limiting hop's top at 1.03 eV. The lowest hops that this calculation left to the potential are one from form B to form D, in which 3 atoms move, but not in step, by 1.61, 1.46 and 1.44 Å, with its top at 0.66 eV; one from form B to form B, in which 3 atoms move, but not in step, by 1.54, 1.46 and 1.46 Å, at 0.66 eV; one from form B to form C, of 1.92 Å, at 0.70 eV. Those with no finished band include one from form B to form C, in which 3 atoms move, by 3.31, 1.55 and 1.54 Å, whose roughly relaxed middle lies at 1.48 eV.", "The easiest path, which crosses the crystal along a, takes 0.50 eV, by a calculation that rests partly on structures which only the potential relaxed.", "In the supercell the potential has 0.70 eV for the saddle that limits its own easiest path, and on the same structures, with no atom moved, a second potential, PET-OMat, has 0.47 eV."]}, "run_times": {"this_property": ["The learned potential PET-MAD, relaxations and nudged elastic bands for an interstitial's hops, then single points of the smaller cell in PET-OMat (73 atoms, at least 25 paths, minima and saddles relaxed again with 289 atoms): 37 min on 16 vCPUs (AMD EPYC).", "The learned potential PET-MAD, finite-difference Hessian to precondition DFT's steps, 4 runs (73 atoms): 49 to 52 s each on 4 vCPUs (Intel Xeon), summing to 3.3 min.", "r²SCAN+rVV10 single point, 7 runs (73 atoms, 4 k-points, charged cell): 17 to 47 s each on 16 vCPUs, summing to 3.9 min.", "Together these used 11 vCPU-hours."]}}